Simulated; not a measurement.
{"formula": "Co2AlSi2", "space_group": "P-3m1", "property": "a calculation that gave no result", "of": {"calculation": "a search for hops in a learned potential", "settings": {"ion": "Co", "by": "vacancy"}}, "method": {"name": "a search for hops in a learned potential, for the crystal as relaxed in r²SCAN", "program": "UPET 0.3.1, and the DFT code"}, "notes": ["The remaining notes are on the crystal's structure and ground state.", "A real form can lie above another if it is made at high pressure or temperature. DFT can also misrank two forms, as r²SCAN puts rutile above anatase, and hcp Co above bcc.", "r²SCAN puts the magnetic metals Cr, Fe and Co too low in energy beside many of their compounds, so one that has been made can seem unstable, most of all where that element is among its competing phases."], "structure": {"cell": {"a": 3.894, "c": 4.583}, "sites": [["Co", "2d", "1/3", "2/3", 0.1618], ["Al", "1a", 0, 0, 0], ["Si", "2d", "1/3", "2/3", 0.6519]], "relaxed_in": "r²SCAN", "starting_structure": "a calculated one from the Materials Project"}, "ground_state": {"method": "r²SCAN", "program": "dft", "energy_above_hull_meV_per_atom": 31, "magnetic_order": "none"}, "notes_on_the_results": {"notes": ["No barrier is given for Co by vacancies, since the search in the learned potential failed to reach the saddle of a hop that may decide the barrier, and a second search, in PET-OMat, gave no sound path either. So DFT had no sound path to calculate. The search ran in the learned potential PET-MAD, in a supercell of 60 atoms that repeats every 9.0 Å, with the crystal's lattice held. The vacancy and its saddles were then relaxed again in a cell of 240 atoms (13.8 Å), whose energies are given. Energies are counted from the vacancy's lowest form. The lowest hops are one of 3.83 Å along ⟨1 −1 2⟩, with its saddle at 2.41 eV; one of 5.46 Å along ⟨−1 1 1⟩, at 2.75 eV; one of 3.89 Å along a, at 2.86 eV; one of 2.69 Å along ⟨−1 1 1⟩, at 3.44 eV; one of 4.58 Å along c, at 4.24 eV. Of 6 candidate hops, 5 were followed to a saddle. As the potential relaxes them, without DFT, the hops that it followed to a saddle cross the crystal in the ab plane at 2.41 eV, which is at best an upper limit. That figure doesn't count as a value. Halfway along, and roughly relaxed by the potential in the smaller cell, one hop whose saddle wasn't reached lies at 2.63 eV. The search broke down there, so that is no result. Its band had its highest image at 27.18 eV when given up, which is no result either. The search was then repeated with PET-OMat as the potential. As the potential relaxes them, without DFT, the hops that it followed to a saddle cross the crystal in the ab plane at 1.91 eV, which is at best an upper limit. That figure doesn't count as a value. Halfway along, and roughly relaxed by the potential in the smaller cell, one hop whose saddle wasn't reached lies at 2.11 eV. The search broke down there, so that is no result. Its band had its highest image at 26.30 eV when given up, which is no result either. Every barrier, place, length and energy here, but the perfect crystal's, comes from structures that the learned potential relaxed and DFT didn't. Fixed settings of the search for hops, unless a run says otherwise: BFGS relaxes the defect's forms to 0.015 eV/Å or for 150 steps, whichever comes first. Each hop is first relaxed halfway along, in up to 5 of the roomiest ways past the atoms in between. Only hops that may bear on a barrier, and a few more, get a band, by one of those ways. Another way gets one only if its middle lies below that band's top, so a lower way can be missed. A band starts with 5 to 9 images between its ends, and has springs of 1 eV/Å² and the improved tangent. FIRE moves it to 0.3 eV/Å or for 25 steps, and then, with its top image climbing and looser limits for the others, to 0.04 eV/Å or for 80 steps. A band that passes a resting place is split there. A top image that hasn't settled is then moved on its own, by BFGS. A hop is given up if its ends relax to other places, if over 0.12 eV/Å is left on its top image, or if an atom jumps over 2.2 Å between images. In a larger cell BFGS relaxes each form and saddle to 0.01 eV/Å or for 110 steps, with a saddle kept from moving along its band. Any band still running 120 minutes into the search is stopped, and so is any relaxation at 180 minutes. Within one search, any second potential only recalculates the energies, with no atom moved, and its figures aren't given here.", "The remaining notes are on the crystal's structure and ground state.", "The crystal lies 31 meV per atom above another structure of this formula, one from our own calculations in space group P3m1."]}, "run_times": {"this_calculation": ["The learned potential PET-MAD, relaxations and nudged elastic bands for a vacancy's hops, then single points of the smaller cell in PET-OMat (59 atoms, at least 5 paths, minima and saddles relaxed again with 239 atoms): 23 min on 16 vCPUs (AMD EPYC).", "The learned potential PET-OMat, relaxations and nudged elastic bands for a vacancy's hops, then single points of the smaller cell in PET-MAD (59 atoms, at least 4 paths, minima and saddles relaxed again with 239 atoms): 19 min on 16 vCPUs (AMD EPYC).", "Together these used 11 vCPU-hours."]}}